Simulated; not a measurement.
{"formula": "Pd2PtCu3", "space_group": "Cmmm", "property": "electric field gradients and quadrupole couplings", "method": {"name": "r²SCAN", "program": "our DFT code", "known_error": "These runs use's own PAW data, which differ from the ground state's."}, "notes": ["The gradients are for atoms at rest. Vzz is the tensor's principal value of largest size. A coupling is the size of eQVzz/h, for the isotope's tabulated quadrupole moment Q (Stone, IAEA, INDC(NDS)-0833, 2021). A site's number counts its element's sites in the structure's order.", "Spin–orbit coupling is left out, which can move the gradients at and beside Pt. In our tests it moved some heavy elements' by next to nothing, and Bi's in Bi₂Se₃ by over half.", "We haven't compared a gradient at Pt with measurement, so the known error doesn't cover it."], "caution": "Some of these results are doubtful; see the notes after them.", "values": {"sites": {"Pd1": {"Vzz_1e21_V_per_m2": null}, "Pd2": {"Vzz_1e21_V_per_m2": 0.48, "asymmetry": 0.6, "isotope": "105Pd", "quadrupole_coupling_size_MHz": 7.71, "highest_NQR_line_MHz": 2.18}, "Pd3": {"Vzz_1e21_V_per_m2": -0.26, "asymmetry": 0.45, "isotope": "105Pd", "quadrupole_coupling_size_MHz": 4.1, "highest_NQR_line_MHz": 1.19}, "Pt": {"Vzz_1e21_V_per_m2": 0.75, "asymmetry": 0.8, "Vzz_axis": "along c"}, "Cu1": {"Vzz_1e21_V_per_m2": -0.71, "asymmetry": 0.49, "isotope": "63Cu", "quadrupole_coupling_size_MHz": 3.78, "highest_NQR_line_MHz": 1.96}, "Cu2": {"Vzz_1e21_V_per_m2": -0.65, "asymmetry": 0.25, "isotope": "63Cu", "quadrupole_coupling_size_MHz": 3.48, "highest_NQR_line_MHz": 1.76}}}, "structure": {"cell": {"a": 3.93, "b": 11.783, "c": 6.905}, "sites": [["Pd", "2a", 0, 0, 0], ["Pd", "2d", 0, 0, 0.5], ["Pd", "4i", 0, 0.3337, 0], ["Pt", "4j", 0, 0.3332, 0.5], ["Cu", "4l", 0, 0.5, 0.2503], ["Cu", "8n", 0, 0.1666, 0.2494]], "relaxed_in": "r²SCAN", "starting_structure": "a calculated one from the Alexandria database"}, "ground_state": {"method": "r²SCAN", "program": "our DFT code", "energy_above_hull_meV_per_atom": 16, "magnetic_order": "none"}, "notes_on_the_results": {"notes": ["In 10²¹ V/m², Vzz comes out as +0.19 (asymmetry 0.88) at Pd1. That isn't given as a value, since it changes much with the k-points.", "At Pt, a coarser mesh of k-points changes the gradient by 24%.", "By Löwdin's projections in our DFT code, Pt's d orbitals hold 9.19 electrons, and dxy + dx²−y² − (dxz + dyz)/2 − dz² is −0.13, with z along the axis of Vzz. These counts move charge from anions to cations, so they compare only between sites with like neighbours, and to about 0.03 electron. A positive imbalance makes Vzz more positive, but uneven p orbitals, which aren't counted, often outweigh it.", "The gradient at Pd2, Pd3 and Pt is what is left of large parts that cancel. In our repeats of gradients over 0.3 × 10²¹ V/m² that passed our other checks, our DFT code's and VASP's sizes differed by over a quarter at 3 of 36 sites of Pd.", "At Pd2, Pd3, Cu1 and Cu2, a coarser mesh of k-points may change the gradient by up to a quarter, or by 0.04 × 10²¹ V/m² where it is small.", "Where the asymmetry is near 1, Vzz's sign and axis say little."]}, "run_times": {"this_property": ["Our DFT code, r²SCAN single point with electric field gradients (12 atoms, 1,152 k-points): 52 s on 4 vCPUs (Intel Xeon).", "Our DFT code, r²SCAN single point with electric field gradients on a coarser k-mesh as a check (12 atoms, 540 k-points): 42 s on 4 vCPUs (Intel Xeon).", "Our DFT code, r²SCAN single point (12 atoms, 540 k-points): 88 s on 4 vCPUs (Intel Xeon).", "Together these used 12 vCPU-minutes."]}}